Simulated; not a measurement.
{"formula": "Zr2SnC", "space_group": "P6_3/mmc", "property": "the elastic constants, and the bulk, shear and Young's moduli, in HSE06+D3", "method": {"name": "small strains in HSE06, starting from the crystal as relaxed in HSE06+D3", "program": "dft", "run_in": "HSE06+D3", "as_run": ["The DFT code strained the relaxed crystal in HSE06+D3. Its stresses are corrected for a coarse k-mesh by runs of r²SCAN+rVV10. r²SCAN+rVV10 has next to no gap there, so a second coarse mesh checks that correction."], "in_general": "The crystal is relaxed in HSE06, with D3 dispersion if its ground state is in HSE06+D3 or has layers, chains or molecules, and strained slightly along each independent direction, in its magnetic order. Each cell's atoms are relaxed on a coarse k-mesh, and r²SCAN's change of stress on a fine one corrects for that, except in magnetic, correlated or nearly gapless insulators. The moduli are Hill's means at 0 K. The DFT code relaxes the crystal and each strained cell's atoms, and gives the stresses. Our own scripts combine them and fit the constants.", "caveats": ["Those differ slightly, which adds to the error of any difference between the runs, and can by itself fail a check."]}, "notes": ["The DFT code strained the relaxed crystal in HSE06+D3. Its stresses are corrected for a coarse k-mesh by runs of r²SCAN+rVV10. r²SCAN+rVV10 has next to no gap there, so a second coarse mesh checks that correction."], "structure": {"cell": {"a": 3.297, "c": 14.53}, "sites": [["Zr", "4f", "1/3", "2/3", 0.586], ["Sn", "2c", "1/3", "2/3", 0.25], ["C", "2a", 0, 0, 0]], "relaxed_in": "HSE06+D3", "starting_structure": "a calculated one from the Materials Project"}, "values": {"bulk_modulus_in_HSE06+D3_in_GPa": 155, "shear_modulus_in_HSE06+D3_in_GPa": 101, "Young's_modulus_in_HSE06+D3_in_GPa": 249}, "notes_on_the_results": {"notes": ["Elastic constants in GPa (atoms relaxed under strains of about 2%, x along a and y in the plane of a and b): C₁₁ = 274, C₁₂ = 72.5, C₁₃ = 109, C₃₃ = 273, C₄₄ = 117.", "A polycrystal, by Hill's mean: bulk modulus 155 GPa, shear modulus 101 GPa, Young's modulus 249 GPa, Poisson's ratio 0.23.", "With 162 k-points on the coarse mesh in place of 128, the bulk and shear moduli are 155 and 104 GPa, and single strains' stiffnesses move by up to 7%.", "Held at HSE06+D3's lattice and not its own, and with its atoms relaxed, r²SCAN+rVV10 gives a bulk modulus of 172 GPa and a shear modulus of 101 GPa."], "on_the_method": {"caveats": ["With 162 k-points on the coarse mesh in place of 128, the bulk and shear moduli are 155 and 104 GPa, and single strains' stiffnesses move by up to 7%."]}}, "run_times": {"this_calculation": ["r²SCAN+rVV10 relaxation in a fixed cell for the elastic constants, 5 runs (8 atoms, 2,205 k-points): from 26 s (3 steps) to 2.0 min (5 steps) on 16 vCPUs (Intel Xeon), summing to 5.8 min.", "HSE06+D3 relaxation in a fixed cell for the elastic constants, 4 runs (8 atoms, 128 k-points, 3 steps): 66 to 95 s each on 16 vCPUs, summing to 5.6 min.", "r²SCAN+rVV10 single point for the elastic constants, 8 runs (8 atoms): from 8 s (128 k-points) to 12 s (162 k-points) on 4 vCPUs (Intel Xeon), summing to 81 s.", "r²SCAN+rVV10 single point for the elastic constants, 4 runs (8 atoms, 2,205 k-points): 4 to 16 s each on 16 vCPUs (AMD EPYC), summing to 36 s.", "HSE06+D3 single point for the elastic constants, 4 runs (8 atoms, 162 k-points): 28 to 56 s each on 16 vCPUs, summing to 2.9 min.", "Together these used 4.1 vCPU-hours."]}}